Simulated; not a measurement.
{"material": "P6₃/mmc Lu(10-10) on P-6m2 WC(10-10)", "family": "joints between two conductors", "design": {"substrate": "WC", "film": "Lu", "fit": 1}, "method": "One abrupt interface between two stoichiometric slabs in vacuum, at 0 K, with the film strained to the substrate. Indices are on the axes of each space group's standard setting. Each crystal was relaxed beforehand in r²SCAN+rVV10 in VASP. The learned potential PET-MAD ranked its faces and endings, and with D3 chose the arrangement, and but for magnetic metals and some other magnets set the film's thinning and inner displacements and each slab's far face, which DFT holds as they are. r²SCAN+rVV10 in our DFT code (PAW, 480 eV, dipole correction) relaxed up to 6 Å on each side of the interface, and the same atoms of each slab alone, for up to three pairs of endings. The values are those of the pair with the highest work of separation less the cost of its two cuts, which is the potential's less what the bare slabs gain in DFT.", "check_against_measurements": {"summary": "The works were compared with published values for 30 pairs. The 6 pairs of solid elements, whose values rest on estimated surface energies, were 0.27 J/m² off (root mean square), but the 24 of a metal on a carbide, nitride or boride, mostly measured as liquid drops and then raised by 28% (the median by which the solid metals' calculated surface energies exceed their liquids' measured surface tensions), were 1.3 J/m² too high on average, and their differences hardly beat predicting none (1.15 against 1.26 J/m²). The work functions of 41 faces, nearly all of elements, were 0.31 eV off, and 0.11 eV too low on average. Works between other compounds, and the distance, are unchecked. About a fifth of the library was added after this comparison: most of its magnets, ordered alloys and semimetals, every crystal of over 24 atoms, and those with Pr, Nd or a noble gas.", "properties": {"work of separation": {"bar": "missed, with an error in a change of 1.18 J/m², against a bar of 0.45 and 1.44 for predicting no change", "least_change_taken_as_resolved": "1.45 J/m²"}, "contact potential": {"bar": "missed, with an error in a change of 0.41 eV, against a bar of 0.30 and 0.82 for predicting no change", "least_change_taken_as_resolved": "0.45 eV"}}}, "known_limit": "Where our DFT code holds a lanthanide's 4f shell in the core, it uses pslibrary's PAW files with an added f projector. That projector was set by agreement with VASP, so a repeat in VASP isn't wholly independent.", "warnings": ["The 4f electrons of Lu are held in the core, as for a trivalent atom, by pslibrary's PAW files with an added f projector that was set by agreement with VASP.", "Nothing tests how far the two crystals would react in time, or whether this interface could be grown. Other faces, endings or oxygen contents can give very different values."], "substrate": {"formula": "WC", "space_group": "P-6m2", "lattice_lengths_A": [2.905, 2.905, 2.833], "face": "(10-10)", "cells_in_the_ending": 1, "outer_planes_before_relaxing": "C, W at 0.8 Å, C at 2.5 Å", "on_the_relaxed_bare_face": "each element's outermost atom lies at a depth of 0.0 Å for C and 0.6 Å for W", "bare_work_function_eV": 5.47}, "film": {"formula": "Lu", "space_group": "P6_3/mmc", "lattice_lengths_A": [3.5, 3.5, 5.46], "face": "(10-10)", "cells_in_the_ending": 1, "outer_planes_before_relaxing": "Lu, Lu at 1.0 Å", "note": "The lattice lengths are the unstrained crystal's, and the bare levels the strained film's.", "bare_work_function_eV": 3.65}, "fit": "3 cells of Lu(10-10) on 7 of WC(10-10), with [1-21-3] along [2-423], in 57.6 Å² and 94 atoms; the film is strained by +2.0% and −1.5% in the plane and +0.1% along its normal", "values": {"work_of_separation_J_per_m2": 4.28, "shortest_distance_across_A": 2.36, "contact_potential_eV": -1.82}, "standard_errors": {}, "definitions": {"work_of_separation_J_per_m2": "The energy to part the interface into two relaxed slabs, with the film still strained.", "shortest_distance_across_A": "The shortest distance between an atom of the substrate and one of the film.", "contact_potential_eV": "The film's work function less the substrate's, on the bare faces that join."}, "search": ["the learned potential PET-MAD, with D3's dispersion, relaxed 32 placings, and has a work of separation of 4.13 J/m² for this one", "WC ends, before relaxing and in one cell of its face, in C, W at 0.8 Å, C at 2.5 Å", "Lu ends, before relaxing and in one cell of its face, in Lu, Lu at 1.0 Å"], "other_endings": [], "bonding": "shortest distance across 2.36 Å (Lu–C, the film's atom first); contacts within 1.17 times their covalent radii and 0.7 Å of both atoms' shortest: Lu–C 29.5 per nm² at 2.36–2.99 Å, Lu–W 10.4 per nm² at 2.69–3.03 Å", "structure": {"cell_A": [[2.833, 5.81, 0.0], [-8.499, 2.905, 0.0], [0.0, 0.0, 35.84]], "symbols": "W C W C W C W C W C W C W C W C W C W C W C W C W C W C W C W C W C W C W C W C W C W C W C W C W C W C W C W C W C W C W C W C W C W C W C Lu Lu Lu Lu Lu Lu Lu Lu Lu Lu Lu Lu Lu Lu Lu Lu Lu Lu Lu Lu Lu Lu Lu Lu", "substrate_atoms": 70, "positions_from_the_learned_potential_A": [[-5.67, 2.9, 6.96], [-4.25, 4.36, 7.68], [-5.67, 4.36, 9.39], [-4.25, 2.9, 10.24], [-5.67, 2.9, 11.92], [-4.25, 4.36, 12.76], [-5.66, 4.35, 14.44], [-4.25, 2.91, 15.32], [-5.66, 2.9, 17.05], [-4.24, 4.4, 17.85], [-5.67, 5.81, 6.96], [-4.25, 7.26, 7.68], [-5.67, 7.26, 9.39], [-4.25, 5.81, 10.24], [-5.67, 5.81, 11.92], [-4.25, 7.26, 12.76], [-5.66, 7.27, 14.44], [-4.25, 5.81, 15.23], [-5.66, 5.8, 16.89], [-4.25, 7.21, 17.84], [-2.84, 2.9, 6.96], [-1.42, 4.36, 7.68], [-2.83, 4.36, 9.39], [-1.42, 2.9, 10.24], [-2.83, 2.9, 11.92], [-1.42, 4.36, 12.76], [-2.83, 4.35, 14.43], [-1.42, 2.9, 15.28], [-2.82, 2.91, 17.02], [-1.42, 4.37, 17.73], [-2.84, 5.81, 6.96], [-1.42, 7.26, 7.68], [-2.83, 7.26, 9.39], [-1.42, 5.81, 10.24], [-2.83, 5.81, 11.92], [-4.25, 1.45, 12.76], [-2.83, 7.27, 14.44], [-1.41, 5.81, 15.25], [-2.83, 5.82, 16.85], [-1.41, 7.24, 17.82], [2.83, 5.81, 6.96], [-7.09, 4.36, 7.68], [-0.0, 1.45, 9.39], [-7.09, 2.9, 10.24], [-0.0, 0.0, 11.92], [-7.08, 4.36, 12.76], [0.0, 1.45, 14.45], [-7.08, 2.9, 15.32], [2.82, 5.8, 17.02], [-7.07, 4.39, 17.82], [-0.0, 2.9, 6.96], [1.41, 4.36, 7.68], [-0.0, 4.36, 9.39], [1.41, 2.9, 10.24], [-0.0, 2.9, 11.92], [1.42, 4.36, 12.76], [0.0, 4.36, 14.43], [-7.08, 5.81, 15.25], [0.01, 2.9, 16.92], [1.4, 4.34, 17.81], [-0.0, 5.81, 6.96], [-1.42, 1.45, 7.68], [-2.83, 1.45, 9.39], [1.41, 5.81, 10.24], [-0.0, 5.81, 11.92], [-1.42, 1.45, 12.76], [-2.83, 1.46, 14.45], [1.42, 5.81, 15.3], [-0.01, 5.81, 16.96], [-1.41, 1.46, 17.8], [1.3, 4.11, 28.88], [-0.12, 1.2, 27.89], [0.35, 5.56, 26.02], [-1.07, 2.65, 25.01], [1.29, 4.1, 22.81], [-0.19, 1.21, 22.32], [0.81, 5.9, 19.81], [-0.72, 2.99, 19.64], [-3.42, 1.2, 28.88], [-2.01, 4.11, 27.89], [-4.37, 2.66, 26.02], [-2.96, 5.56, 25.01], [-3.44, 1.2, 22.92], [-2.04, 4.1, 22.3], [-4.07, 2.9, 19.91], [-2.6, 5.77, 19.52], [-5.31, 4.11, 28.88], [-3.9, 7.01, 27.89], [-6.26, 5.56, 26.02], [-7.68, 2.65, 25.01], [-5.37, 4.09, 22.87], [-3.9, 6.94, 22.28], [-5.92, 5.87, 19.65], [-7.23, 2.94, 19.79]], "relaxed_positions_A": [[-5.67, 2.9, 6.96], [-4.25, 4.36, 7.68], [-5.67, 4.36, 9.39], [-4.25, 2.9, 10.24], [-5.67, 2.9, 11.92], [-4.25, 4.36, 12.76], [-5.67, 4.34, 14.43], [-4.25, 2.9, 15.31], [-5.66, 2.9, 17.02], [-4.25, 4.4, 17.87], [-5.67, 5.81, 6.96], [-4.25, 7.26, 7.68], [-5.67, 7.26, 9.39], [-4.25, 5.81, 10.24], [-5.67, 5.81, 11.92], [-4.25, 7.26, 12.76], [-5.67, 7.28, 14.43], [-4.25, 5.81, 15.24], [-5.65, 5.81, 16.88], [-4.25, 7.22, 17.86], [-2.84, 2.9, 6.96], [-1.42, 4.36, 7.68], [-2.83, 4.36, 9.39], [-1.42, 2.9, 10.24], [-2.83, 2.9, 11.92], [-1.42, 4.36, 12.76], [-2.83, 4.35, 14.43], [-1.42, 2.9, 15.28], [-2.81, 2.91, 16.99], [-1.42, 4.37, 17.78], [-2.84, 5.81, 6.96], [-1.42, 7.26, 7.68], [-2.83, 7.26, 9.39], [-1.42, 5.81, 10.24], [-2.83, 5.81, 11.92], [-4.25, 1.45, 12.76], [-2.83, 7.28, 14.44], [-1.42, 5.81, 15.26], [-2.85, 5.81, 16.87], [-1.38, 7.25, 17.87], [2.83, 5.81, 6.96], [-7.09, 4.36, 7.68], [-0.0, 1.45, 9.39], [-7.09, 2.9, 10.24], [0.0, 0.0, 11.92], [-7.08, 4.36, 12.76], [0.0, 1.44, 14.44], [-7.08, 2.91, 15.31], [2.81, 5.8, 16.99], [-7.07, 4.41, 17.82], [-0.0, 2.9, 6.96], [1.41, 4.36, 7.68], [-0.0, 4.36, 9.39], [1.41, 2.9, 10.24], [0.0, 2.9, 11.92], [1.42, 4.36, 12.76], [-0.0, 4.36, 14.43], [-7.08, 5.81, 15.25], [0.03, 2.89, 16.9], [1.4, 4.34, 17.87], [-0.0, 5.81, 6.96], [-1.42, 1.45, 7.68], [-2.83, 1.45, 9.39], [1.41, 5.81, 10.24], [0.0, 5.81, 11.92], [-1.42, 1.45, 12.76], [-2.83, 1.46, 14.44], [1.41, 5.81, 15.3], [-0.02, 5.8, 16.95], [-1.4, 1.46, 17.83], [1.23, 4.02, 28.94], [-0.19, 1.11, 27.95], [0.28, 5.47, 26.08], [-1.14, 2.56, 25.07], [1.22, 3.92, 22.84], [-0.34, 1.05, 22.33], [0.77, 5.88, 19.72], [-0.6, 2.95, 19.6], [-3.5, 1.11, 28.94], [-2.08, 4.02, 27.95], [-4.44, 2.56, 26.08], [-3.03, 5.47, 25.07], [-3.58, 1.09, 22.87], [-2.06, 4.01, 22.3], [-3.94, 2.97, 19.8], [-2.49, 5.9, 19.54], [-5.38, 4.02, 28.94], [-3.97, 6.92, 27.95], [-6.33, 5.47, 26.08], [-7.75, 2.56, 25.07], [-5.44, 3.95, 22.9], [-4.02, 6.82, 22.26], [-5.81, 5.89, 19.6], [-7.24, 3.01, 19.72]], "largest_force_eV_per_A": 0.068}, "run_times": ["structure search with the learned potential PET-MAD and D3 (94 atoms): 154 s on 16 vCPUs (AMD EPYC).", "r²SCAN+rVV10 relaxation of a slab in our DFT code, 2 runs (24 to 94 atoms): 124 to 997 s each on 16 vCPUs (AMD EPYC).", "r²SCAN+rVV10 single point of a slab in our DFT code, 2 runs (24 to 94 atoms): 41 to 704 s each on 16 vCPUs (AMD EPYC).", "r²SCAN+rVV10 relaxation of a slab in our DFT code (70 atoms): 57 s on 16 vCPUs (AMD EPYC).", "r²SCAN+rVV10 single point of a slab in our DFT code (70 atoms): 57 s on 16 vCPUs (AMD EPYC)."]}